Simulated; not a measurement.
{"formula": "PbTi3O7", "space_group": "P2_1/m", "property": "point defect", "of": {"defect": "Al on Ti's site", "site": ["Ti", "2e", 0.6942, 0.25, 0.5653]}, "method": {"name": "r²SCAN supercell at one k-point, searched from several starting structures in PBEsol, relaxed in VASP, given its energies by single points in our DFT code, corrected for its size, and set against HSE06's band edges", "program": "VASP 6.6.1 for the supercells' structures, with our DFT code for their energies, our DFT code for the band edges and the permittivity, and pydefect 0.10.1 for the correction", "known_error": "Twenty-four acceptors' levels were 0.26 eV from measured ones on average, and mostly too deep; formation energies were 0.5 eV off for Schottky and Frenkel pairs, nearly all in halides, and a like calculation of neutral oxygen vacancies was 0.8 eV off. All those tests but the oxygen vacancies' had VASP's energies for the supercells, and not our DFT code's. The cells weren't relaxed again in our DFT code, which would usually change the energies only slightly."}, "notes": ["Only the nearest neighbours are listed, so longer bonds may be left out. In such a compound of Pb and Ti, HSE06's gap may be too wide as well as too narrow, and the levels' depths err with it. The edges' error also passes into the formation energies of charged states, and of those with a shallow or localised carrier.", "The remaining notes are on the crystal's structure and ground state.", "The gap in r²SCAN is typically 20 to 30% too narrow, by our tests."], "caution": "Some of these results are doubtful; see the notes after them.", "structure": {"cell": {"a": 6.608, "b": 3.805, "c": 10.756, "beta": 98.2}, "sites": [["Pb", "2e", 0.0043, 0.25, 0.1503], ["Ti", "2e", 0.2537, 0.25, 0.6553], ["Ti", "2e", 0.5516, 0.25, 0.8986], ["Ti", "2e", 0.6942, 0.25, 0.5653], ["O", "2e", 0.2505, 0.25, 0.8237], ["O", "2e", 0.3556, 0.25, 0.4788], ["O", "2e", 0.4739, 0.25, 0.0732], ["O", "2e", 0.566, 0.25, 0.7143], ["O", "2e", 0.7444, 0.25, 0.383], ["O", "2e", 0.8324, 0.25, 0.9443], ["O", "2e", 0.9552, 0.25, 0.6291]], "relaxed_in": "r²SCAN", "starting_structure": "a calculated one from the Materials Project"}, "values": {"host_band_gap_eV": 3.31, "stable_charges": [-1], "further_charges_may_be_stable": true, "transition_levels": [], "formation_energy_with_fermi_level_at_valence_band_top_eV": {"-1": 1.78}, "formation_energy_with_fermi_level_in_mid_gap_eV": 0.12, "growth_for_these_energies": {"favours_the_defect": "most", "chemical_potentials_from_elements_at_0_K_eV": {"Al": -6.62, "Ti": -7.82}, "in_equilibrium_with": ["O₂ gas at 1000 K and 1 bar", "solid PbTiO₃ from the Materials Project", "solid Al₂O₃ from the Materials Project"]}}, "ground_state": {"method": "r²SCAN", "program": "our DFT code", "energy_above_hull_meV_per_atom": 0, "magnetic_order": "none"}, "notes_on_the_results": {"notes": ["Charges from +1 to −1 were calculated, in a supercell of 88 atoms whose images lie 10.1 Å apart. There, at one mean-value k-point, away from Γ, VASP relaxed ten defect structures with PBEsol, and then, with r²SCAN, the best at each charge that the defect held. A relaxation stops, often at its first step in the second functional, once it is predicted to gain under 4 meV more in the first or 8 meV in the second, and that gain is counted. One that runs out of steps may have up to 50 meV left. The size correction (after Kumagai and Oba) uses a static permittivity of 32 to 65 by axis. Of three sites it is on the one that is lowest at a charge of −1, by 0.11 and 0.12 eV in PBEsol. Its other charges were started only there, and on another site its levels may differ.", "Aligned by the mean electrostatic potential, HSE06's valence-band top lies 0.42 eV below r²SCAN's, and its conduction-band bottom 0.55 eV above r²SCAN's, whose gap is 2.35 eV with the supercell's settings. These values leave out spin–orbit coupling, which hardly changes the ground state's gap. Unless it is said below, a deep level stays put while those edges move, so its depth changes by that edge's shift.", "The formation energies and levels are from single points in our DFT code with r²SCAN, at the same k-point, on the structures that VASP relaxed: the perfect cell's and the defect's at charges of +1 and −1, and also as the trapped hole distorts it. The elements' energies are our DFT code's too, as the chemical potentials are. The structures, the spins, the orbitals that decide which states count and the relaxation that follows a capture are VASP's. So are r²SCAN's own gap and band edges above, and the energy by which the perfect crystal traps a carrier, which therefore compares only roughly with the energies here.", "It isn't known whether the defect can turn positive.", "At a charge of −1, it has 6 O at 1.84 to 2.07 Å, where Ti had 5 O at 1.76 to 2.03 Å. At a charge of 0 the defect has the localised hole. 29% of its orbital is on one Pb, with 41% in all on four O nearby. The Pb's 5 bonds to O, of 2.36 to 2.59 Å, shorten by 0.13 Å. The Pb moves 0.18 Å relative to those neighbours.", "At a charge of +1 it or the atoms near it can rearrange, but the best such structure that was found misses being stable by 0.45 eV where it comes nearest: it has 6 O at 1.81 to 1.99 Å, where Ti had 5 O at 1.76 to 2.03 Å, and lies 0.4 Å off the site, and one O atom has moved 1.1 Å off its site.", "The following capture's numbers are only for information, and aren't settled, since the energy of one of its two charges isn't. At a charge of 0 the defect can capture an electron from the conduction-band bottom, which frees 2.89 eV. The atoms then move, by 2.9 amu^½ Å in mass-weighted distance, and give 0.73 eV to phonons, so the emission peaks at 2.17 eV. Of that relaxation, 0.21 eV is the correction for the cell's size, mostly for the ions' polarisation beyond it. The motion and its forces are only those within the cell. By the forces that set off that motion, the phonons' mean energy is 60 meV, and so the Huang–Rhys factor is 12. That makes the band 0.49 eV wide at half its height in the cold, and 0.54 eV at 300 K. The two states' parabolas cross 1.6 eV up, which is the classical barrier to capture without light. Any error in HSE06's gap passes into these energies.", "A hole traps itself beside it by 0.45 eV, and in the perfect crystal by 0.41 eV, both by VASP, so the defect hardly binds it, and the energy and levels at a charge of 0 aren't counted.", "These numbers aren't settled, and are only for information. With the Fermi level at the valence-band top, the formation energy came out at 1.81 eV at a charge of +1 and 1.36 eV at 0. A localised carrier's energy is from an orbital of the distorted cell without it, and moves with its band edge from r²SCAN to HSE06. Counted from the valence-band top, the runs put the level (0/−1) at 0.42 eV.", "O₂ is taken as no richer than at 1000 K and 1 bar, and all else is at 0 K. With the Fermi level less than 1.54 eV below the conduction-band bottom its energy is below zero, so it would form until it had pushed the Fermi level back."]}, "run_times": {"this_property": ["Our DFT code, r²SCAN single point, 5 runs: from 9 s (22 atoms, 36 k-points) to 40 s (88 atoms, 1 k-point, charged cell) on 4 vCPUs, summing to 2.3 min.", "Our DFT code, HSE06 single point with band energies (22 atoms, 36 k-points, bands at 5 k-points): 2.2 min on 16 vCPUs (AMD EPYC).", "Our DFT code, r²SCAN single point with band energies, 2 runs (22 atoms, 80 k-points): 13 s (bands at 4 k-points) and 28 s (bands at 14 k-points) on 4 vCPUs.", "Our DFT code, r²SCAN DFPT Γ-point phonons, permittivity and Born charges with their ground state (22 atoms, 60 k-points, further k-points of its own for the field's response): 64 s on 16 vCPUs (AMD EPYC).", "pydefect, finite-size charge corrections, 20 runs: 2 to 5 s each on 4 vCPUs (AMD EPYC), summing to 61 s.", "Its runs, timed or not, include those on the perfect crystal, and any on an element, but not those behind its hull of competing phases."]}}